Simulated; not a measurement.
{"material": "amorphous As₂₇Ge₁₅Se₄₃Te₁₅", "family": "infrared chalcogenide glasses", "design": {"base": "Se", "second": "Ge", "second_percent": 15, "third": "As", "third_percent": 27, "fourth": "Te", "fourth_percent": 15}, "nominal_atomic_percent": {"As": 27.0, "Ge": 15.0, "Se": 43.0, "Te": 15.0}, "method": "One cell of this glass, which learned potentials quenched from the melt and DFT then relaxed. One cell's values scatter about the glass's. The melts were cooled under a load, which was chosen to bring six trial glasses near their measured densities. So fast a quench leaves more disorder than a real glass has, and the composition may really crystallise or unmix. VASP then calculated the cells in r²SCAN+rVV10 at one k-point, without spin. A cell counts as relaxed if no force is over 0.15 eV/Å. A learned potential proposes how the ions follow a strain or a field, and directions in which it slides are pinned. That can leave one cell's modulus a fifth too high. The moduli are Voigt's averages, an upper bound. Neighbours are counted within 0.4 Å of the sum of their covalent radii but not across four-membered rings, and their means are over the atoms. The mean bond length averages each kind of bond's median. The formation energy is from the elements' crystals and molecules, whose runs had their own cutoff and k-meshes, with no correction. The electrons' responses are plain r²SCAN's. The spectrum is of independent electrons on a finer mesh, with the empty bands raised by HSE06's shift. Tauc's line is fitted where α is 100,000 to 400,000 per cm. The index is at 1550 nm, from that spectrum alone. The index leaves out the defects' absorption, below the Tauc gap or under 0.25 eV in r²SCAN. A nearly gapless cell's index can be a fifth from the others'.", "check_against_measurements": {"summary": "Against measurements on chalcogenide films and glasses, this method's mean error, and its root-mean-square error in a change, were: density 3% low and 4% (32 cases, and 1 with no value); Young's modulus 14% low and 20% (32 cases); index 7% high and 11% (18 cases); dielectric constant κ 4% high and 24% (8 cases, and 2 with no value); Tauc gap 22% low and 29% (27 cases). Over amorphous materials of all sorts, they were 1% high and 2% for 50 bond lengths, and 1% high and 13% for 53 coordination numbers. Between like materials the Tauc gap did no better than predicting no change. There were too few cases to judge dielectric constant κ. No formation energy or thermal conductivity was compared.", "properties": {"density": {"bar": "met", "least_change_taken_as_resolved": "10%"}, "Young's modulus": {"bar": "missed, with an error in a change of 20%, against a bar of 13% and 44% for predicting no change", "least_change_taken_as_resolved": "22%"}, "refractive index": {"bar": "missed, with an error in a change of 11%, against a bar of 3.5% and 22% for predicting no change", "least_change_taken_as_resolved": "13%"}, "mean bond length": {"bar": "missed, with an error in a change of 2.7% among films, against a bar of 2% and 22% for predicting no change", "least_change_taken_as_resolved": "4%"}, "mean coordination number": {"bar": "missed, with an error in a change of 13% (15% among films), against a bar of 10% and 69% for predicting no change", "least_change_taken_as_resolved": "17%"}}, "failed": {"Tauc gap, between like materials": "an error in a change of 29%, against a bar of 9% and 24% for predicting no change"}}, "atoms_in_the_cell": {"As": 28, "Ge": 15, "Se": 44, "Te": 15}, "density_g_per_cm3": 4.52, "youngs_modulus_gpa": 16.238, "mean_coordination": 2.588, "mean_bond_length_angstrom": 2.466, "formation_energy_ev_per_atom": -0.059, "static_dielectric_constant": 11.995, "refractive_index": 3.016, "tauc_gap_ev": 1.13, "bulk_modulus_gpa": 15.136, "shear_modulus_gpa": 6.145, "electronic_dielectric_constant": 8.48, "hse06_gap_between_levels_at_gamma_ev": 1.069, "failures": [], "structure_from_the_learned_potential": {"cubic_cell_side_angstrom": 14.709, "positions_angstrom": {"As": [[0.322, 14.44, 6.496], [1.278, 1.284, 4.844], [0.248, 6.657, 2.341], [2.235, 10.574, 9.531], [2.657, 11.74, 6.379], [14.008, 5.127, 9.344], [12.182, 0.982, 5.191], [8.065, 1.931, 0.513], [7.031, 0.908, 6.242], [12.337, 14.633, 8.915], [7.607, 13.203, 5.834], [4.053, 13.591, 5.465], [6.192, 3.313, 1.448], [9.339, 1.203, 7.247], [3.283, 2.501, 5.717], [8.778, 5.436, 3.005], [1.916, 8.087, 5.365], [13.485, 1.46, 7.263], [14.633, 1.267, 0.186], [7.827, 6.87, 4.815], [13.405, 2.324, 3.42], [7.304, 7.932, 11.523], [12.625, 8.412, 4.569], [4.679, 14.348, 1.584], [8.241, 5.239, 6.613], [12.07, 10.694, 1.579], [1.578, 2.86, 1.262], [8.435, 6.984, 8.403]], "Ge": [[3.496, 0.525, 14.268], [14.41, 7.72, 11.814], [3.415, 9.239, 1.279], [5.648, 7.334, 2.259], [0.511, 13.58, 9.863], [6.687, 13.733, 12.984], [6.649, 2.759, 9.159], [8.064, 2.176, 12.74], [1.794, 5.125, 6.808], [9.68, 9.427, 6.113], [11.591, 9.988, 11.734], [10.986, 6.607, 11.006], [9.424, 11.582, 13.219], [3.508, 8.396, 12.606], [10.523, 11.906, 4.528]], "Se": [[3.517, 9.929, 4.998], [4.964, 1.681, 2.755], [3.102, 10.329, 13.919], [9.233, 13.887, 4.195], [7.572, 3.39, 3.416], [10.779, 11.423, 6.835], [5.842, 12.536, 4.296], [3.948, 9.149, 10.432], [7.604, 6.502, 1.197], [13.956, 10.053, 12.109], [5.588, 7.264, 13.177], [12.693, 11.925, 3.566], [7.06, 11.404, 12.884], [7.027, 14.308, 0.603], [10.677, 12.121, 11.257], [4.108, 11.365, 8.244], [8.344, 0.053, 11.682], [9.012, 2.698, 9.111], [4.536, 14.383, 12.287], [14.524, 7.47, 9.491], [2.555, 3.178, 7.944], [10.977, 8.687, 9.876], [2.867, 7.137, 7.407], [13.465, 12.46, 8.714], [3.121, 2.875, 14.084], [7.726, 9.054, 7.383], [1.99, 14.483, 8.218], [9.217, 10.026, 3.853], [12.607, 6.489, 12.795], [13.905, 0.25, 2.277], [1.921, 12.274, 11.229], [8.868, 6.083, 12.029], [11.566, 4.977, 9.351], [13.066, 6.183, 3.724], [5.616, 9.697, 2.022], [11.091, 7.504, 6.22], [3.561, 6.835, 1.196], [14.117, 5.196, 6.935], [2.448, 4.511, 4.602], [10.275, 9.394, 13.637], [1.66, 6.875, 12.954], [10.293, 3.07, 12.606], [1.373, 14.168, 14.195], [5.486, 6.537, 4.459]], "Te": [[1.451, 10.0, 2.842], [14.232, 8.938, 0.932], [14.48, 9.286, 6.289], [10.222, 13.2, 0.442], [14.485, 4.701, 0.607], [5.849, 4.312, 7.151], [5.774, 0.423, 8.488], [6.146, 3.562, 11.58], [10.161, 4.164, 0.251], [2.251, 13.934, 3.529], [11.431, 2.017, 1.592], [13.814, 0.708, 10.992], [10.48, 2.921, 5.643], [6.118, 6.724, 9.505], [12.782, 12.453, 14.479]]}}, "structure_relaxed_by_dft": {"cubic_cell_side_angstrom": 14.66, "positions_angstrom": {"As": [[0.272, 14.381, 6.681], [1.306, 1.253, 5.057], [0.633, 6.288, 2.971], [2.26, 10.564, 9.479], [2.743, 11.767, 6.402], [13.989, 5.144, 9.32], [12.204, 0.96, 5.288], [8.066, 1.887, 0.508], [6.983, 1.003, 6.181], [12.161, 14.479, 8.971], [7.63, 13.26, 5.745], [4.064, 13.687, 5.459], [6.142, 3.259, 1.377], [9.311, 1.236, 7.181], [3.389, 2.337, 5.788], [8.709, 5.439, 3.013], [1.998, 8.219, 5.17], [13.374, 1.449, 7.448], [14.582, 1.343, 0.155], [7.717, 6.88, 4.799], [13.771, 2.16, 3.699], [7.328, 7.862, 11.528], [12.564, 8.317, 4.343], [4.575, 14.26, 1.424], [8.201, 5.213, 6.564], [12.048, 10.829, 1.521], [1.707, 2.727, 1.264], [8.43, 6.997, 8.338]], "Ge": [[3.495, 0.526, 14.03], [14.376, 7.689, 11.831], [3.372, 9.297, 1.209], [5.556, 7.311, 2.236], [0.469, 13.468, 9.947], [6.632, 13.61, 12.838], [6.601, 2.726, 9.143], [8.095, 2.067, 12.679], [1.602, 5.155, 6.536], [9.634, 9.446, 6.069], [11.565, 9.909, 11.757], [10.984, 6.502, 11.045], [9.378, 11.575, 13.177], [3.526, 8.321, 12.499], [10.488, 11.965, 4.453]], "Se": [[3.686, 10.017, 5.074], [4.923, 1.589, 2.685], [3.116, 10.301, 13.753], [9.24, 13.967, 4.1], [7.52, 3.364, 3.369], [10.718, 11.467, 6.768], [5.825, 12.552, 4.274], [3.957, 9.056, 10.308], [7.534, 6.465, 1.19], [13.912, 10.006, 12.178], [5.554, 7.136, 13.122], [12.675, 11.978, 3.565], [7.029, 11.289, 12.763], [6.897, 14.174, 0.512], [10.618, 12.003, 11.178], [4.155, 11.473, 8.319], [8.325, 14.63, 11.561], [8.979, 2.721, 9.058], [4.507, 14.261, 12.079], [14.453, 7.499, 9.489], [2.444, 3.28, 7.757], [10.906, 8.59, 9.933], [2.78, 7.115, 7.177], [13.391, 12.358, 8.752], [3.227, 2.887, 13.985], [7.674, 9.06, 7.333], [1.965, 14.464, 8.367], [9.182, 10.076, 3.799], [12.617, 6.381, 12.813], [13.959, 0.221, 2.235], [1.866, 12.131, 11.292], [8.826, 5.916, 11.937], [11.542, 4.941, 9.328], [13.043, 6.013, 3.847], [5.594, 9.671, 1.988], [10.979, 7.509, 6.18], [3.451, 6.879, 1.184], [13.889, 5.252, 6.902], [2.03, 4.573, 4.245], [10.246, 9.398, 13.692], [1.671, 6.848, 12.973], [10.301, 3.011, 12.537], [1.319, 14.218, 13.918], [5.389, 6.454, 4.42]], "Te": [[1.437, 10.219, 2.713], [13.967, 8.963, 1.431], [14.42, 9.327, 6.0], [10.17, 13.393, 0.281], [0.067, 4.705, 0.906], [5.795, 4.277, 7.115], [5.84, 0.35, 8.435], [6.103, 3.398, 11.629], [10.084, 4.006, 0.271], [2.191, 13.939, 3.562], [11.548, 2.059, 1.612], [13.614, 0.562, 11.084], [10.524, 2.963, 5.61], [6.144, 6.679, 9.489], [12.714, 12.593, 14.368]]}}, "run_times": ["melt and quench on a learned NEP in LAMMPS, and an anneal on PET-MAD-S 1.6, 6 runs (98 to 102 atoms): 1,166 to 1,223 s each on 4 vCPUs (AMD EPYC).", "r²SCAN+rVV10 relaxation in VASP, 6 runs (98 to 102 atoms): 534 to 2,353 s each on 16 vCPUs (AMD EPYC, Intel Xeon).", "r²SCAN response to a field in VASP, 4 runs (98 to 102 atoms): 2,506 to 2,925 s each on 16 vCPUs (AMD EPYC).", "r²SCAN+rVV10 elastic constants in VASP, 6 runs (98 to 102 atoms): 646 to 1,328 s each on 16 vCPUs (AMD EPYC, Intel Xeon).", "HSE06 levels in VASP, 4 runs (98 to 102 atoms): 155 to 340 s each on 16 vCPUs (AMD EPYC, Intel Xeon).", "r²SCAN optical spectrum in VASP, 4 runs (98 to 102 atoms): 458 to 662 s each on 16 vCPUs (AMD EPYC).", "r²SCAN+rVV10 force constants in VASP, 3 runs (98 to 102 atoms): 566 to 833 s each on 16 vCPUs (AMD EPYC, Intel Xeon)."]}